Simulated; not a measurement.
{"formula": "Ba2Ta2O7", "space_group": "Cmcm", "property": "effective masses", "method": {"name": "r²SCAN without spin–orbit coupling or phonons, as the bare bands' conductivity masses, averaged over each edge's carriers at 300 K", "program": "Our DFT code and BoltzTraP2 26.3.1", "known_error": "In our tests against HSE06 with spin–orbit coupling, r²SCAN's mean masses were 8% off for the electrons of 12 semiconductors and 13% off for the holes of nine, which were mostly too light."}, "notes": ["A carrier's mass is the harmonic mean over directions.", "The distance to the next band is the least at one k-point, among the states within 0.1 eV of the edge.", "Spin–orbit coupling on its heavy atoms can change the masses markedly.", "The remaining notes are on the crystal's structure and ground state.", "In a wide-gap oxide of Ti, V, Nb, Ta, Mo or W, the gap in r²SCAN is typically 0 to 15% below the measured edge of absorption, by our tests."], "caution": "The crystal's structure or ground state is in some doubt; see the notes after the results.", "structure": {"cell": {"a": 4.042, "b": 27.36, "c": 5.882}, "sites": [["Ba", "4c", 0, 0.2963, 0.25], ["Ba", "4c", 0, 0.5528, 0.25], ["Ta", "4c", 0, 0.1615, 0.25], ["Ta", "4c", 0, 0.9436, 0.25], ["O", "4a", 0, 0, 0], ["O", "4c", 0, 0.4501, 0.25], ["O", "4c", 0, 0.6519, 0.25], ["O", "8f", 0, 0.1012, 0.5023], ["O", "8f", 0, 0.2071, 0.0219]], "relaxed_in": "r²SCAN", "starting_structure": "a calculated one from the Materials Project"}, "values": {"electron_mass_mₑ": 1.3, "electron_masses_by_direction_mₑ": {"along a": 0.53, "along c": 3.6, "along b": 6.3}, "electron_density_of_states_mass_mₑ": 1.5, "effective_density_of_conduction_states_at_300_K_per_cm3": 4.8e+19, "conduction_bottom_at": "Γ", "distance_to_the_next_conduction_band_eV": 0.03, "hole_mass_mₑ": 2.3, "hole_masses_by_direction_mₑ": {"along c": 1.6, "along b": 2.0, "along a": 4.7}, "hole_density_of_states_mass_mₑ": 3.1, "effective_density_of_valence_states_at_300_K_per_cm3": 1.3e+20, "valence_top_at": "Γ", "distance_to_the_next_valence_band_eV": 0.0}, "ground_state": {"method": "r²SCAN", "program": "our DFT code", "energy_above_hull_meV_per_atom": 14, "magnetic_order": "none"}, "notes_on_the_results": {"notes": ["The remaining notes are on the crystal's structure and ground state.", "Only estimates put some other structures of this formula higher, so one may still be lower. They rest partly on a stored DFT result in VASP's r²SCAN, shifted by a fit to the scale of our DFT code's r²SCAN, and partly on a structure that a learned potential relaxed, and DFT didn't."]}, "run_times": {"this_property": ["Our DFT code, r²SCAN single point with band energies, 6 runs (22 atoms, 40 k-points): from 7 s (bands at 43 k-points) to 39 s (bands at 215 k-points) on 16 vCPUs, summing to 2.1 min.", "BoltzTraP2, band interpolation and Boltzmann transport (22 atoms, 10 bands, 530 irreducible k-points): 19 s on 4 vCPUs (AMD EPYC).", "Together these used 35 vCPU-minutes."]}}